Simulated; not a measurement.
{"formula": "Ba5P9", "space_group": "Fdd2", "property": "plasma frequency and Fermi velocity", "method": {"name": "r²SCAN+rVV10", "program": "The DFT code and BoltzTraP2 26.3.1", "known_error": "In our tests on 28 metals, its plasma frequencies missed the measured ones by 13% in the median and were mostly too high, most of all in the magnets Fe and FeSn, at 1.7 and 2.6 times the measured."}, "notes": ["BoltzTraP2 interpolated the bands from 371 irreducible k-points. The sums over the Fermi surface are at 300 K, without spin–orbit coupling. The plasma frequency is Drude's, unscreened. All electrons are taken to have one mean free path λ, which isn't calculated. Correlations that make electrons heavier are left out."], "structure": {"cell": {"a": 15.687, "b": 18.969, "c": 10.256}, "sites": [["Ba", "8a", 0, 0, 0], ["Ba", "16b", 0.0125, 0.1828, 0.7677], ["Ba", "16b", 0.0155, 0.1088, 0.3641], ["P", "8a", 0, 0, 0.6165], ["P", "16b", 0.04, 0.3238, 0.5917], ["P", "16b", 0.0979, 0.1754, 0.0594], ["P", "16b", 0.1058, 0.2394, 0.491], ["P", "16b", 0.1145, 0.0284, 0.73]], "relaxed_in": "r²SCAN+rVV10", "starting_structure": "a measured one from the Crystallography Open Database"}, "values": {"plasma_frequency_eV": 1.05, "rms_fermi_velocity_1e5_m_per_s": 2.55, "resistivity_times_mean_free_path_1e-16_ohm_m2": 121, "lowest_plasma_frequency_eV": 0.72, "highest_plasma_frequency_eV": 1.26, "resistivity_times_mean_free_path_along_best_axis_1e-16_ohm_m2": 88.4, "resistivity_times_mean_free_path_along_worst_axis_1e-16_ohm_m2": 230}, "ground_state": {"method": "r²SCAN+rVV10", "program": "dft", "energy_above_hull_meV_per_atom": 0, "magnetic_order": "none"}, "notes_on_the_results": {"notes": ["The plasma frequency is 1.26 eV along a, 1.10 along b and 0.72 along c, with a root mean square of 1.05.", "The resistivity times λ is 88.4 × 10⁻¹⁶ Ω m² along a, 109 along b and 230 along c, with a harmonic mean of 121."]}, "run_times": {"this_property": ["r²SCAN+rVV10 single point with band energies, 7 runs (28 atoms, 75 k-points): from 31 s (bands at 27 k-points) to 2.7 min (bands at 320 k-points) on 16 vCPUs (AMD EPYC), summing to 12 min.", "BoltzTraP2, band interpolation and Boltzmann transport, 4 runs (28 atoms, 4 bands): from 2 s (27 irreducible k-points) to 4 s (371 irreducible k-points) on 4 vCPUs (AMD EPYC), summing to 12 s.", "Together these used 3.1 vCPU-hours."]}}